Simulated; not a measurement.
{"formula": "SeO2", "space_group": "Pmc2_1", "property": "a calculation that gave no result", "of": {"calculation": "a switching path"}, "method": {"name": "a switching path, for the crystal as relaxed in r²SCAN+rVV10", "program": "The DFT code for the ground state"}, "notes": ["The remaining notes are on the crystal's structure and ground state.", "The gap in r²SCAN+rVV10 is typically 20 to 30% too narrow, by our tests."], "structure": {"cell": {"a": 5.081, "b": 4.496, "c": 14.602}, "sites": [["Se", "2a", 0, 0.0252, 0], ["Se", "2a", 0, 0.4576, 0.2522], ["Se", "2b", 0.5, 0.1651, 0.6892], ["Se", "2b", 0.5, 0.4123, 0.9418], ["O", "2a", 0, 0.1024, 0.2321], ["O", "2a", 0, 0.3264, 0.474], ["O", "2b", 0.5, 0.0254, 0.5864], ["O", "2b", 0.5, 0.4428, 0.3397], ["O", "4c", 0.249, 0.4409, 0.669], ["O", "4c", 0.2502, 0.1366, 0.9195]], "relaxed_in": "r²SCAN+rVV10", "starting_structure": "a calculated one from the Materials Project"}, "ground_state": {"method": "r²SCAN+rVV10", "program": "dft", "energy_above_hull_meV_per_atom": 0, "magnetic_order": "none"}, "notes_on_the_results": {"notes": ["The polarisation would be the change from a reference, a non-polar structure halfway to the reversed crystal, and each near one that DFT was given couldn't be relaxed, or changed too far as it relaxed. The search went on to far references, which take a large shear, or a shift of over 1.2 Å for some atom or 0.56 Å as a root mean square. Their paths' values are printed only for comparison, since a real crystal may well not switch by so long a route. A far one, in space group P2_1/c, lies 93.7 meV per atom above the crystal. Its unrelaxed path's barrier is 444 meV per atom, and it carries 101 μC/cm². Of six far references that were found, DFT was given only the one that a learned potential, PET-OMat, chose after relaxing each itself. No value here is the potential's."]}, "run_times": {"this_calculation": ["r²SCAN+rVV10 relaxation, 5 runs (24 atoms): from 9 s (24 k-points, 2 steps) to 75 s (30 k-points, 19 steps) on 16 vCPUs, summing to 2.8 min.", "The learned potential PET-OMat, screening of polarisation-switching paths (24 atoms, 6 paths): 85 s on 4 vCPUs (AMD EPYC).", "r²SCAN+rVV10 single point with band energies, 3 runs (24 atoms, 24 k-points): from 17 s (bands at 20 k-points) to 22 s (bands at 80 k-points) on 16 vCPUs (Intel Xeon), summing to 59 s.", "r²SCAN+rVV10 single point with Berry-phase polarisation, 10 runs (24 atoms, 60 k-points): 8 to 34 s each on 16 vCPUs, summing to 3.5 min.", "r²SCAN+rVV10 single point with Berry-phase polarisation (24 atoms, 60 k-points): 45 s on 4 vCPUs (Intel Xeon).", "Together these used 2.1 vCPU-hours."]}}